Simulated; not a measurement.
{"fragment": "N2H4", "formula": "H4N2", "covered_by": "chd*, 2 in the cell, or 1.2 a nm²", "abbreviations": {"chd": "1,3-cyclohexadiene, C6H8"}, "face": "Ru(10-15)", "about": "Part of a network of reactions for the thermal atomic layer deposition of Ru on itself. The slab was cut from the crystal at rev-vdW-DF2's lattice (a = 2.711, c = 4.276 Å), and is 7.2 Å thick, with its lowest 50% of atoms held. It has narrow (0001) terraces, between steps of both close-packed sorts. In rev-vdW-DF2's tests of this slab with Cl, CO and an adatom, a finer k-mesh than the energies' moved an energy of adsorption by up to 0.01 eV (0.6%), a wider cell (where the site was the same) by 0.01 eV (0.6%), and more held layers by 0.13 eV (7.0%), where the percentages are of those energies' mean size.", "method": "Plane-wave PAW DFT in our DFT code. rev-vdW-DF2 made the structures and vibrations, from starts that learned potentials proposed, and r²SCAN+rVV10, optB88-vdW and RPBE are single points on those structures. optB88-vdW is close kin to rev-vdW-DF2, so their agreement shows little. RPBE has no dispersion, so it binds large fragments too weakly, to the slab and to each other. A star marks what is adsorbed. Energies are electronic, with no zero-point energy unless they say so. PET-MAD ran with D3 dispersion. The slab is Ru100, with its lowest 50 atoms held, in a cell of 1.69 nm² by 25 Å, with a dipole correction. Its k-mesh is 2×2 shifted for structures and 2×2 shifted for energies, which are extrapolated from a Gaussian smearing of 0.2 eV. Each energy had a search for lower electronic states. rev-vdW-DF2's also tested for a magnet, and the other methods have spin only where it found one. In a bond or a structure the slab's atoms are marked (s) and the layer's (l), and z is from the slab's highest atom under the layer alone. Atoms count as bonded within 1.22 times the sum of their covalent radii plus 0.1 Å, and hollows of different stacking aren't told apart. Wavenumbers are with the slab held still, so by the reduced mass the stretch of a bond to one of its atoms is too low, by up to about half where that atom is much the lighter. The layer is held still too, so the stretch of a heavy atom's bond to one of its light atoms can be several times too low. The layer's copies are spectators, and whatever the equation names is added to them. Every structure has that same count, which stay whole on the slab but are arranged anew, and its energy is taken against the layer alone, as its own search arranged it, which needn't be the lowest way. What is added can squeeze the spectators into the rest of a small cell, which can cost more than on a wide face at this coverage. Only a metal atom that is added, bare or in a complex, may bond to spectators, and not if one of its ligands is their like. Any other bond to one counts as another species, and so as another step. Whether such a layer would form, or last at a process's temperature, isn't tested here.", "the_layer_alone_in_rev-vdW-DF2": {"copies_by_their_bonds": {"C to 1 Ru (×4)": 2}}, "known_errors": ["Against 9 binding energies of H, O and small molecules on Ru, Rh and Ir, derived from measurements, the mean absolute error was 0.33 eV (29% of the mean size) in rev-vdW-DF2, 0.49 (43%) in r²SCAN+rVV10, 0.33 (29%) in optB88-vdW and 0.29 (25%) in RPBE. In rev-vdW-DF2, all of them were too strong. RPBE's error is mostly that of NH₃ and two alkanes, which it binds too weakly or not at all. In rev-vdW-DF2, 7 differences between them of over 0.2 eV (0.61 on average) were 25% off, and 100% had the right sign. So rev-vdW-DF2 missed our pass mark (0.2 eV and 25%, with differences under 50% off and 85% right in sign). Trends between faces are barely tested. No measured case had a halogen, a precursor or a large ligand, or was on Mo or a compound.", "That check is of clean faces. Among spectators only two values were checked, water's binding among O on Ru and CO's barrier to burning among O on Rh (with 0.44 of a layer, against the measured 0.5), and the mean absolute error was 0.18 eV (20% of the mean size) in rev-vdW-DF2, 0.33 (37%) in r²SCAN+rVV10, 0.18 (21%) in optB88-vdW and 0.27 (30%) in RPBE. These are too few for a pass.", "A lower arrangement may exist. A fragment that is no step's reactant has seldom had such a start.", "Of 161 random states and tops on covered faces, a search twice as long from another seed found one lower by over 0.1 eV for 29 (18%), by 1.12 eV at most, and only a higher one for 25. It found one for 1 of the 2 that had none.", "In 14 random cases with no spin in the narrower cells, VASP's r²SCAN+rVV10 gave the saddles' heights over their two ends within 0.008 eV of this program's on average (1.0% of their mean size), and 0.04 eV at worst."], "search": "The learned potential PET-MAD relaxed 66 starts, and then 32 changes to the lowest. Another learned potential relaxed the lowest again. DFT relaxed 4 of the proposed structures.", "reaction": "N2H4(g) → N2H4*", "its_energy_eV": {"covered": {"rev-vdW-DF2": -1.62, "r²SCAN+rVV10": -1.78, "optB88-vdW": -1.59, "RPBE": -0.82, "range": "0.96 eV, 66% of their mean size (0.19 eV without RPBE)", "signs": "agree"}, "clean": {"rev-vdW-DF2": -2.04, "r²SCAN+rVV10": -2.25, "optB88-vdW": -2.0, "RPBE": -1.19}}, "rise_from_the_clean_face_eV": {"rev-vdW-DF2": 0.43, "r²SCAN+rVV10": 0.47, "optB88-vdW": 0.4, "RPBE": 0.37, "range": "0.10 eV, 24% of their mean size (0.07 eV without RPBE)", "signs": "agree"}, "in_rev-vdW-DF2": {"bonded": "N to 1 Ru (×2)", "bonded_on_the_clean_face": "N to 1 Ru (×2)", "bonds_to_the_slab_Å": {"N1–Ru(s)": [2.21], "N4–Ru(s)": [2.21]}, "own_bonds_Å": {"N1–H2": 1.03, "N1–H3": 1.03, "N1–N4": 1.47, "N4–H5": 1.03, "N4–H6": 1.03}, "bader_charge_e": 0.15, "bader_charges_e": {"N1": -0.69, "H2": 0.4, "H3": 0.37, "N4": -0.69, "H5": 0.39, "H6": 0.38}, "work_function_eV": {"the_layer_alone": 4.21, "with_it": 3.52}, "wavenumbers_cm-1": "57 151 167 296 368 465 533 856 1026 1032 1157 1320 1540 1564 3247 3280 3337 3386", "to_the_nearest_spectators_Å": ["H2–H(l) 2.93", "H5–H(l) 3.72"], "structure_Å": "N1 0.00 0.00 2.07; H2 0.91 0.48 2.02; H3 -0.51 0.32 2.91; N4 0.27 -1.44 2.12; H5 -0.62 -1.90 2.36; H6 0.97 -1.67 2.84; Ru(s) -0.73 0.36 0.02; Ru(s) 0.58 -2.04 0.02; H(l) 2.49 2.78 2.91; H(l) -4.08 -0.54 2.35"}, "notes": ["Some of the clean face's values are from a cell of another width."], "run_times": ["a search for a fragment's layers with the learned potential PET-MAD (198 atoms): 7,000 s on 16 vCPUs (AMD EPYC).", "anneals by molecular dynamics, and relaxations with a learned potential, and not DFT (128 atoms): 88 s on one shared H100.", "relaxations with a learned potential, and not DFT, 2 runs (128 to 134 atoms): 2 s each on one shared H100.", "rev-vdW-DF2 relaxation of a slab in our DFT code, 8 runs (128 to 134 atoms): 254 to 1,443 s each on 16 vCPUs (AMD EPYC, Intel Xeon).", "rev-vdW-DF2 single point on a slab in our DFT code, with a search for lower electronic states, 3 runs (128 to 134 atoms): 129 to 661 s each on 16 vCPUs (AMD EPYC, Intel Xeon).", "a search for a fragment's poses with the learned potential PET-MAD (106 atoms): 258 s on 16 vCPUs (AMD EPYC).", "a search for a fragment's poses among spectators with the learned potential PET-MAD (134 atoms): 535 s on 16 vCPUs (AMD EPYC).", "r²SCAN+rVV10 single point on a slab in our DFT code, with a search for lower electronic states, 2 runs (128 to 134 atoms): 284 to 893 s each on 16 vCPUs (AMD EPYC, Intel Xeon).", "optB88-vdW single point on a slab in our DFT code, with a search for lower electronic states, 2 runs (128 to 134 atoms): 104 to 116 s each on 16 vCPUs (AMD EPYC).", "RPBE single point on a slab in our DFT code, with a search for lower electronic states, 2 runs (128 to 134 atoms): 67 to 68 s each on 16 vCPUs (AMD EPYC).", "rev-vdW-DF2 force constants of an adsorbate by finite differences in our DFT code (134 atoms): 4,371 s on 16 vCPUs (Intel Xeon)."]}